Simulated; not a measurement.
{"formula": "NaFe2I2Br6", "space_group": "P-1", "property": "band gap", "method": {"name": "HSE06, without phonons or spin–orbit coupling, but for the values that name the coupling", "program": "dft", "known_error": "In our tests on 44 magnetic insulators of 3d metals, HSE06 missed the measured gap, mostly an edge of absorption, by 0.7 eV on average, and was usually too wide."}, "notes": ["Whether the gap is direct is judged in the zone of the magnetic cell, which is twice as large as the crystal's primitive cell and folds its bands.", "That is with the moments along c, and is only an estimate, since a magnet's band edges may be other states in the two methods.", "The remaining notes are on the crystal's structure and ground state.", "r²SCAN+U+rVV10 can choose the wrong magnetic order, or give one to a crystal that really has none."], "caution": "The crystal's structure or ground state is in some doubt; see the notes after the results.", "structure": {"cell": {"a": 6.755, "b": 6.757, "c": 10.085, "alpha": 91.64, "beta": 90.65, "gamma": 119.63}, "sites": [["Na", "1a", 0, 0, 0], ["Fe", "2i", 0.3168, 0.642, 0.7615], ["I", "2i", 0.3392, 0.6114, 0.5035], ["Br", "2i", 0.0236, 0.6734, 0.1772], ["Br", "2i", 0.327, 0.986, 0.8119], ["Br", "2i", 0.3622, 0.3673, 0.1593]], "relaxed_in": "r²SCAN+U+rVV10 (U = 2.5 eV on Fe)", "starting_structure": "a calculated one from the Alexandria database"}, "values": {"band_gap_eV": 1.16, "gap_type": "indirect", "least_direct_gap_eV": 1.52, "band_gap_with_spin_orbit_eV": 1.08, "sizes_of_the_largest_moments_within_atomic_spheres_μB": {"Fe": 3.89, "I": 0.16, "Br": 0.14}}, "ground_state": {"method": "r²SCAN+U+rVV10", "program": "dft", "energy_above_hull_meV_per_atom": 135, "band_gap_eV": 0.63, "band_gap_with_spin_orbit_eV": 0.54, "magnetic_order": "antiferromagnetic"}, "notes_on_the_results": {"notes": ["The gap with spin–orbit coupling is HSE06's, less the 0.08 eV that the coupling takes from the gap in r²SCAN+U+rVV10 on this structure.", "The remaining notes are on the crystal's structure and ground state.", "The crystal's relaxation began in space group P-3 with 11 atoms in the primitive cell, and didn't keep that symmetry.", "The pattern of the opposed spins is in doubt, since the order that was lowest in rougher runs seems to lack a change of structure by which the ground state gained.", "Against the structure on which the magnetic orders were first compared, the lowest one's relaxation strains the crystal by up to 2.6% and shifts atoms by up to 0.39 Å."]}, "run_times": {"this_property": ["HSE06 single point with band energies (22 atoms, 12 k-points, bands at 6 k-points, spin-polarised): 73 s on 32 vCPUs (Intel Xeon)."]}}